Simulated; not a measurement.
{"formula": "RbLiF3", "space_group": "P2_1/c", "property": "spin–orbit splittings at the band edges", "method": {"name": "r²SCAN with spin–orbit coupling", "program": "dft", "known_error": "In our tests on 11 semiconductors with no atom heavier than tellurium, r²SCAN's split-off energies were typically 5% under the measured ones (in Carrier and Wei, arXiv:cond-mat/0403409), while its gaps are usually too narrow, and its spin splittings have had only one test against measurement (Sakano et al., arXiv:1205.3005)."}, "notes": ["The bands, and so the gap, were made self-consistent with spin–orbit coupling, with no atom moved.", "The crystal has an inversion, which with time reversal keeps every level twofold, so no band's spins are split.", "Coordinates of k are in the reciprocal axes of the conventional cell.", "The remaining notes are on the crystal's structure and ground state.", "The gap of a halide in r²SCAN is typically 25 to 35% too narrow, by our tests."], "structure": {"cell": {"a": 7.386, "b": 5.969, "c": 7.811, "beta": 119.2}, "sites": [["Rb", "4e", 0.221, 0.2443, 0.1041], ["Li", "4e", 0.1704, 0.7415, 0.8316], ["F", "4e", 0.0102, 0.0003, 0.7523], ["F", "4e", 0.2598, 0.7337, 0.622], ["F", "4e", 0.4364, 0.5843, 0.0379]], "relaxed_in": "r²SCAN", "starting_structure": "a calculated one from the Alexandria database"}, "values": {"r²SCAN_gap_without_the_coupling_eV": 1.67, "r²SCAN_gap_with_the_coupling_eV": 1.67, "valence_top_at": "Γ", "conduction_bottom_at": "near k = (0.25, 0, −0.5)", "valence_spin_splitting_meV": 0, "valence_spin_splitting_coefficient_α_eV_Å": 0, "conduction_spin_splitting_meV": 0, "conduction_spin_splitting_coefficient_α_eV_Å": 0}, "ground_state": {"method": "r²SCAN", "program": "dft", "energy_above_hull_meV_per_atom": 68, "magnetic_order": "none"}, "notes_on_the_results": {"notes": ["Without the coupling, neither edge is a threefold level that lies clear of the other bands, so no split-off energy is given."]}, "run_times": {"this_property": ["r²SCAN+SOC single point with band energies (20 atoms, 36 k-points, with a search for the band edges over many further k-points): 16 s on 16 vCPUs (Intel Xeon)."]}}